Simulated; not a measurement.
{"formula": "RbAl(SO4)2", "space_group": "P-3m1", "property": "electronic permittivity and Born charges", "method": {"name": "HSE06 perturbation theory, with the ions held, on the structure from r²SCAN", "program": "dft", "known_error": "In our tests of HSE06 on 19 crystals without moments, the electronic permittivity was typically 2% from the measured one, and at worst 35% too low."}, "notes": ["The indices and the reflectance, at normal incidence, hold well below the gap and above the vibrations, and the polarisability is by Clausius and Mossotti's relation. A single permittivity is a mean over directions, and the single index and the reflectance follow from the mean electronic permittivity. The principal indices are listed lowest first, and the birefringence is their spread.", "Tensors have x along a and y in the plane of a and b, and a Born tensor is that of the atom at its site's listed position, with a row for each direction of the field. An element's sites are numbered in the structure's order.", "The remaining notes are on the crystal's structure and ground state.", "The gap in r²SCAN is typically 20 to 30% too narrow, by our tests."], "caution": "Some of these results are doubtful; see the notes after them.", "structure": {"cell": {"a": 4.993, "c": 7.994}, "sites": [["Rb", "1a", 0, 0, 0], ["Al", "1b", 0, 0, 0.5], ["S", "2d", "1/3", "2/3", 0.297], ["O", "2d", "1/3", "2/3", 0.1159], ["O", "6i", 0.1727, 0.8273, 0.359]], "relaxed_in": "r²SCAN", "starting_structure": "a calculated one from the Materials Cloud three-dimensional crystals database, as copied in the data set Massive Atomic Diversity"}, "values": {"electronic_permittivity": 2.23, "refractive_index": 1.49, "principal_refractive_indices": [1.49, 1.497, 1.497], "birefringence": 0.007, "reflectance_below_the_gap": 0.039, "electronic_polarisability_Å3_per_formula_unit": 12.0, "electronic_permittivity_tensor": [[2.24, 0, 0], [0, 2.24, 0], [0, 0, 2.22]], "born_charges_e": [{"site": "Rb", "mean": 1.25, "tensor": [[1.23, 0, 0], [0, 1.23, 0], [0, 0, 1.3]]}, {"site": "Al", "mean": 3.66, "tensor": [[3.86, 0, 0], [0, 3.86, 0], [0, 0, 3.26]]}, {"site": "S", "mean": 3.71, "tensor": [[3.8, 0, 0], [0, 3.8, 0], [0, 0, 3.54]]}, {"site": "O1", "mean": -1.28, "tensor": [[-0.96, 0, 0], [0, -0.96, 0], [0, 0, -1.92]]}, {"site": "O2", "mean": -1.63, "tensor": [[-2.22, 0.74, 0.64], [0.74, -1.37, -0.37], [0.6, -0.34, -1.3]]}]}, "ground_state": {"method": "r²SCAN", "program": "dft", "energy_above_hull_meV_per_atom": 35, "magnetic_order": "none"}, "notes_on_the_results": {"notes": ["The structure's stability wasn't tested in HSE06. In r²SCAN a vibration at Γ is imaginary, at 139i cm⁻¹.", "The remaining notes are on the crystal's structure and ground state.", "The crystal lies 35 meV per atom above another structure of this formula, one from OQMD in space group P-3."]}, "run_times": {"this_property": ["HSE06 single point (12 atoms, 18 k-points): 8 s on 16 vCPUs (AMD EPYC).", "HSE06 DFPT permittivity and Born charges with their ground state (12 atoms, 18 k-points, further k-points of its own for the field's response): 27 s on 16 vCPUs (AMD EPYC).", "Together these used 9.3 vCPU-minutes."]}}